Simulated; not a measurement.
{"formula": "Ca2MgO3", "space_group": "P-3m1", "property": "point defect", "of": {"defect": "O vacancy", "site": ["O", "2d", "1/3", "2/3", 0.8536]}, "method": {"name": "DD-RSH-CAM supercell at one k-point, with the atoms held where r²SCAN left them after a search in PBEsol, and corrected for its size", "program": "VASP 6.6.1, with our DFT code for the band gap and the permittivities, and pydefect 0.10.1 for the correction", "known_error": "Seven anion vacancies' levels were 0.2 eV from measured ones on average."}, "notes": ["In our tests on nine oxides of Zn, Cd or main-group metals, DD-RSH-CAM's gap was always wider than the measured one, by 0.7 eV on average. So this gap may be too wide, and levels may lie nearer one edge or both than is given.", "The remaining notes are on the crystal's structure and ground state.", "The gap in r²SCAN is typically 20 to 30% too narrow, by our tests."], "caution": "Some of these results are doubtful; see the notes after them.", "structure": {"cell": {"a": 3.257, "c": 7.999}, "sites": [["Ca", "2d", "1/3", "2/3", 0.323], ["Mg", "1a", 0, 0, 0], ["O", "1b", 0, 0, 0.5], ["O", "2d", "1/3", "2/3", 0.8536]], "relaxed_in": "r²SCAN", "starting_structure": "a calculated one from the Open Quantum Materials Database"}, "values": {"host_band_gap_eV": 7.55, "stable_charges": [2, 1, 0], "further_charges_may_be_stable": true, "transition_levels": [{"charges": "+2/+1", "above_valence_band_eV": 3.55, "below_conduction_band_eV": 3.99}, {"charges": "+1/0", "above_valence_band_eV": 4.97, "below_conduction_band_eV": 2.57}]}, "ground_state": {"method": "r²SCAN", "program": "our DFT code", "energy_above_hull_meV_per_atom": 80, "magnetic_order": "none"}, "notes_on_the_results": {"notes": ["Charges from +2 to 0 were calculated, in a supercell of 54 atoms whose images lie 9.8 Å apart. There, at one mean-value k-point, away from Γ, VASP relaxed seven defect structures with PBEsol, and then, with r²SCAN, the best at each charge that the defect held. A relaxation stops, often at its first step in the second functional, once it is predicted to gain under 4 meV more in the first or 8 meV in the second, and that gain is counted. One that runs out of steps may have up to 50 meV left. The size correction (after Kumagai and Oba) uses a static permittivity of 13.2 to 13.9 by axis. Of two sites it is on the one that is lowest at a charge of +2, by 0.56 eV in PBEsol. Its other charges were started only there, and on another site its levels may differ.", "VASP then ran DD-RSH-CAM on three of the defect's structures and on the perfect cell, with the atoms held. Those are the states that were stable in r²SCAN or might become so, and the hybrid hasn't tested any other charge. The valence-band top is the perfect cell's highest level, moved by r²SCAN's step from its k-point to the true top, and the gap of 7.5 eV is DD-RSH-CAM's by our DFT code. DD-RSH-CAM's share of exact exchange falls from 100% at short range to 29% at long range, which is the inverse of the crystal's electronic permittivity, and is half way between at 0.3 Å.", "As the Fermi level rises through the gap, the defect's charge goes from +2 to +1, then 0. (+2/+1) lies 3.55 eV above the valence-band top and 3.99 eV below the conduction-band bottom. (+1/0) lies 4.97 eV above the valence-band top and 2.57 eV below the conduction-band bottom. No negative state was found to be stable in the gap.", "Counting from the valence-band top, the study from r²SCAN's energies, in HSE06's gap of 5.7 eV, has (+2/+1) at 2.52 eV; (+1/0) at 3.96 eV. That puts (+2/+1) 3.21 eV and (+1/0) 1.78 eV below HSE06's conduction-band bottom.", "At a charge of +2, its 3 nearest Mg (at first 2.22 Å away) move about 0.25 Å outwards, and its 3 nearest Ca (at first 2.35 Å away) move about 0.15 Å outwards. At a charge of +1, with one unpaired electron and 58% of the atoms' spin on three Ca and three O, its 3 nearest Mg (at first 2.22 Å away) move about 0.15 Å outwards, and its 3 nearest Ca (at first 2.35 Å away) move about 0.1 Å outwards. At a charge of 0, its 3 nearest Mg (at first 2.22 Å away) move about 0.05 Å outwards, and its 3 nearest Ca (at first 2.35 Å away) move about 0.05 Å outwards.", "No run was made at a negative charge, since the search stops where PBEsol shows no level of the defect's own for more electrons, so such a state isn't ruled out."]}, "run_times": {"this_property": ["Our DFT code, r²SCAN DFPT permittivity and Born charges with their ground state (6 atoms, 144 k-points, further k-points of its own for the field's response): 7 s on 4 vCPUs (Intel Xeon 6975P-C).", "Our DFT code, RPA@r²SCAN dielectric matrix at one q-point with its ground state (6 atoms, 9 k-points, 660 empty bands, 150 eV screening cutoff): 5 s on 4 vCPUs (AMD EPYC).", "Our DFT code, DD-RSH-CAM single point (6 atoms, 72 k-points): 11 s on 16 vCPUs (AMD EPYC).", "Our DFT code, DD-RSH-CAM's screened stand-in single point with band energies (6 atoms, 72 k-points, bands at 1 k-point): 7 s on 16 vCPUs (Intel Xeon).", "Our DFT code, r²SCAN single point (6 atoms, 144 k-points): 2 s on 4 vCPUs (Intel Xeon 6975P-C).", "Our DFT code, HSE06 single point with band energies (6 atoms, 72 k-points, bands at 1 k-point): 7 s on 16 vCPUs (AMD EPYC).", "Our DFT code, r²SCAN single point with band energies (6 atoms, 243 k-points, bands at 4 k-points): 4 s on 4 vCPUs (Intel Xeon 6975P-C).", "Our DFT code, r²SCAN DFPT Γ-point phonons, permittivity and Born charges with their ground state (6 atoms, 144 k-points, further k-points of its own for the field's response): 19 s on 4 vCPUs (AMD EPYC).", "pydefect, finite-size charge corrections, 9 runs: 2 to 4 s each on 4 vCPUs, summing to 25 s.", "Its runs, timed or not, include those on the perfect crystal, and the semilocal search for the defect's structures."]}}